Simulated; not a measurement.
{"formula": "K4Sc3PaS8", "space_group": "R-3m", "property": "band gap", "method": {"name": "HSE06, without phonons or spin–orbit coupling", "program": "dft", "known_error": "In our tests HSE06 left no gap in two magnets that are measured to have one of about 1 eV or more."}, "notes": ["The calculation keeps the crystal's symmetry, so it could miss a gap that needs orbitals or charges to order, or atoms to pair.", "The remaining notes are on the crystal's structure and ground state.", "Few compounds of Pa have been made, so a missing competing phase is likelier than usual.", "A partly filled 5f shell has several states in r²SCAN, and a calculation can end in one that is up to 0.1 eV per atom above the lowest, with another gap and another ranking of the magnetic orders.", "r²SCAN can give a metal moments that are too large, or that the real one lacks, and can choose the wrong order."], "caution": "Some of these results are doubtful; see the notes after them.", "values": {"band_gap_eV": 0.0}, "structure": {"cell": {"a": 7.789, "c": 21.895}, "sites": [["K", "3a", 0, 0, 0], ["K", "9e", 0.5, 0, 0], ["Sc", "9d", 0.5, 0, 0.5], ["Pa", "3b", 0, 0, 0.5], ["S", "6c", 0, 0, 0.2307], ["S", "18h", 0.1613, 0.8387, 0.1002]], "relaxed_in": "r²SCAN", "starting_structure": "a calculated one from the Alexandria database"}, "ground_state": {"method": "r²SCAN", "program": "dft", "energy_above_hull_meV_per_atom": 31, "band_gap_eV": 0.0, "band_gap_with_spin_orbit_eV": 0.0, "magnetic_order": "ferromagnetic", "kind_of_order_is_decided_in_this_method": false}, "notes_on_the_results": {"notes": ["It isn't counted as a half-metal in HSE06: the minority spin has a gap of 3.16 eV, but the Fermi level lies at or beyond its upper edge.", "HSE06's state is the lower of two that were found with the d or f orbitals filled differently, by 12 meV per atom.", "The remaining notes are on the crystal's structure and ground state.", "The ground state's moments on protactinium are the spins alone, without the orbital moments that spin–orbit coupling brings. The real moments on protactinium, and their order, may be quite different, or they may vanish.", "The magnetic order is undecided, since an order that lay near or below parallel spins in rougher runs has no final run on this structure.", "The ground state's Fermi level lies about 0.5 eV above a gap of about 2.2 eV, with 2 electrons between them for every 16 atoms. r²SCAN puts the filled 5f levels of protactinium too high and the empty ones too low, which can close a gap, and then makes its magnetic order unreliable."]}, "run_times": {"this_property": ["HSE06 single point with band energies (16 atoms, 48 k-points, bands at 9 k-points, spin-polarised): 31 min on 16 vCPUs (Intel Xeon).", "HSE06 single point with band energies (16 atoms, 48 k-points, bands at 9 k-points, spin-polarised): 8.8 min on 32 vCPUs (Intel Xeon).", "PBEsol+U single point, 5 runs (16 atoms, 2×2×2 k-mesh, spin-polarised): 8 to 58 s each on 4 vCPUs (AMD EPYC), summing to 2.1 min.", "PBEsol+U search for the lowest filling of the orbitals (16 atoms, 2×2×2 k-mesh, spin-polarised, light settings): 12 s on 4 vCPUs (AMD EPYC).", "HSE06 single point with band energies, with its SCF unconverged, 4 runs (16 atoms, 48 k-points, bands at 9 k-points, spin-polarised): 2.6 to 6.2 min each on 32 vCPUs (Intel Xeon), summing to 18 min.", "Together these used 23 vCPU-hours."]}}